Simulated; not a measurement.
{"formula": "Mg8PdPt2", "space_group": "Immm", "property": "optical response and colour of a metal", "method": {"name": "r²SCAN", "program": "dft", "known_error": "In our tests on 21 metals, its reflectance near 633 nm missed the measured one by 4 percentage points in the median, but by 19 to 28 in copper, TiN and AuAl₂, and in an earlier test by 38 in VN."}, "notes": ["The spectrum is that of independent particles, without local fields or spin–orbit coupling. The free electrons' damping isn't calculated, but taken as 0.1 eV. The transitions between bands are smeared by 0.1 eV, and their lifetimes, which would smooth peaks and dips, are left out.", "A reflectance is a flat surface's at normal incidence, and the colour is that of its mirror reflection in daylight. They and ε are means over polarisations. The film is free-standing and has that mean ε, and the sunlight is AM1.5G. The sphere is far smaller than the wavelength, and a value for a range is a mean over photon energy. The dip is the lowest clear local minimum from 390 to 750 nm, and its place is only rough.", "The lowest plasmon is taken as the first energy at which ε₁ rises through zero with an ε₂ under 2, or under 5 if that zero is sharp. The strongest peak of energy loss can lie far higher. Over 8 eV ε₁ often grazes zero, so the plasmon can be many eV wide, and another zero could have counted. Its energy hasn't been tested against measurement."], "values": {"unscreened_plasma_energy_of_free_electrons_eV": 5.46, "least_unscreened_plasma_energy_over_polarisations_eV": 4.02, "polarisation_of_plasmon_and_onset": "along a", "lowest_plasmon_eV": 12.76, "interband_onset_eV": null, "reflectance_percent": {"450 nm": 58, "550 nm": 60, "633 nm": 76, "650 nm": 78}, "permittivity_at_633_nm": {"ε1": -13, "ε2": 8.2}, "dip_in_reflectance": {"wavelength_nm": 500, "reflectance_percent": 48}, "interband_ε2": {"0.5 eV": 100, "0.75 eV": 61, "1 eV": 38, "1.25 eV": 22, "1.5 eV": 16, "2 eV": 7.4, "3 eV": 8.2, "5 eV": 3.0}, "plasmonic_quality_−ε1/ε2_at_633_nm": 1.5, "colour_CIELAB": {"L*": 83, "a*": 13, "b*": 5, "C*": 14}, "sunlight_absorbed_by_an_opaque_piece_percent": 26, "daylight_through_a_10_nm_film_percent": 43, "width_of_hyperbolic_range_eV": 0.0, "absorption_of_a_small_sphere_in_water_um2_per_um3": {"400 to 700 nm": 25, "700 to 1350 nm": 2.9}, "mean_interband_ε2_from_800_to_2500_nm": 42}, "structure": {"cell": {"a": 4.383, "b": 7.3, "c": 12.519}, "sites": [["Mg", "4g", 0, 0.3096, 0], ["Mg", "4i", 0, 0, 0.1451], ["Mg", "8l", 0, 0.2188, 0.3414], ["Pd", "2b", 0, 0.5, 0.5], ["Pt", "4j", 0.5, 0, 0.3081]], "relaxed_in": "r²SCAN", "starting_structure": "a calculated one from the Alexandria database"}, "ground_state": {"method": "r²SCAN", "program": "dft", "energy_above_hull_meV_per_atom": 34, "magnetic_order": "none"}, "notes_on_the_results": {"notes": ["The free electrons' plasma energy is 5.46 eV (6.3 along a, 5.8 along b and 4.0 along c). The plasmon is given for light polarised along a, where the crystal conducts best. With the transitions between bands, the lowest plasmon lies at 12.76 eV, where that polarisation's ε₁ rises through zero and ε₂, with the free electrons' part, is 0.84.", "Up to 8 eV, the mean ε₂ of the transitions between bands has a local peak of 12 at 2.7 eV. For light polarised along a, the ε₂ of the transitions between bands is already over 1 at 0.3 eV, the lowest energy that is looked at, so no onset is given. A clear window, in which it stays under 1 just above the plasmon, is looked for only where the plasmon lies under 5 eV.", "At 633 nm, depending on the polarisation, it reflects 79% along a, 76% along b and 74% along c, a contrast of 5 points.", "Between 0.5 and 5 eV, a small sphere of it in water absorbs with its most prominent peak at 2.32 eV, where its cross-section for each volume is 34 μm² per μm³ and ε is −4.7 + 6.1i for the polarisation that absorbs most. By 5 eV that cross-section has risen further, to 167. The sphere's plasmon needs ε₁ near −3.5 and a small ε₂."]}, "run_times": {"this_property": ["r²SCAN single point with independent-particle optics (11 atoms, 300 k-points, 150-point k-mesh for the optics, 144 bands, k·p interpolation between the k-points): 1.8 min on 4 vCPUs (AMD EPYC)."]}}